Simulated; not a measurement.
{"formula": "Ba3PdAu3", "space_group": "Imm2", "property": "relaxed structure and formation energy", "method": {"name": "r²SCAN", "program": "dft", "known_error": "On alloys and other crystals with few anions or none in our tests, it missed measured formation enthalpies by 0.05 eV per atom and volumes by 1.5% on average. Its competing phases and elements may have used any of our builds. Put on one zero, their energies agreed within 0.13 meV per atom in nine of ten, but about one magnetic run in fifty ended in another state."}, "notes": ["A learned potential took the relaxation's first steps, and DFT finished it. No distortion of lower symmetry was looked for, except any that an order of spins or orbitals brings, so the crystal may be unstable against one.", "The values with spin–orbit coupling rest on a further run, with no atom moved. All the others leave it out.", "The hull is built from a list of measured and predicted phases of these elements, in the same method. Most of those were relaxed by a learned potential and then loosely by DFT, which in a few left the potential's cell as it was.", "In our tests the cohesive energies of 22 transition metals missed by 0.4 eV per atom on average, and a compound carries its elements' errors in proportion.", "The states at the Fermi level are averaged over about 0.1 eV.", "A label such as Ba1 counts that element's sites, in the structure's order.", "The formation energy is relative to bcc Ba, fcc Pd (ferromagnetic in r²SCAN, unlike the real metal; the moments lower that metal by about 10 meV per Pd atom) and fcc Au.", "Our list of phases has no other structure of this formula, so none was compared."], "values": {"formation_energy_eV_per_atom": -0.753, "energy_above_hull_meV_per_atom": 12, "cohesive_energy_eV_per_atom": 3.68, "band_gap_eV": 0.0, "states_at_fermi_level_per_eV_per_atom": 0.5, "unenhanced_sommerfeld_coefficient_mJ_per_K2_per_mol_of_atoms": 1.17, "density_g_per_cm3": 8.5, "volume_Å3_per_atom": 30.95, "magnetic_order": "none", "formation_energy_with_spin_orbit_eV_per_atom": -0.743, "band_gap_with_spin_orbit_eV": 0.0, "states_at_fermi_level_with_spin_orbit_per_eV_per_atom": 0.54, "dimensions_of_bonding": 3, "is_polar": true, "nearest_neighbours_Å": {"Pd–Au": 2.71, "Au–Au": 2.95, "Ba–Pd": 3.19, "Ba–Au": 3.32}, "neighbours": {"Ba1": "2 Pd at 3.19 Å, 5 Au (4 at 3.33 and 1 at 3.59 Å) and 8 Ba (4 at 4.30, 2 at 4.35 and 2 at 4.41 Å)", "Ba2": "7 Au (4 at 3.32, 2 at 3.34 and 1 at 3.61 Å) and 6 Ba (4 at 4.30 and 2 at 4.41 Å)", "Ba3": "4 Pd at 3.50 Å and 8 Au (4 at 3.51, 2 at 3.62 and 2 at 3.82 Å)", "Pd": "3 Au (1 at 2.71 and 2 at 2.82 Å) and 6 Ba (2 at 3.19 and 4 at 3.50 Å)", "Au1": "2 Pd at 2.82 Å (114° apart) and 7 Ba (4 at 3.33, 1 at 3.61 and 2 at 3.62 Å)", "Au2": "2 Au at 2.95 Å (107° apart) and 7 Ba (4 at 3.32, 1 at 3.59 and 2 at 3.82 Å)", "Au3": "1 Pd at 2.71 Å, 2 Au at 2.95 Å and 6 Ba (2 at 3.34 and 4 at 3.51 Å)"}, "lowest_mixture_of_other_formulas": [{"formula": "BaAu", "space_group": "Pnma", "share_of_atoms": 0.5, "formation_energy_eV_per_atom": -0.789, "structure_is_from": "the Materials Project"}, {"formula": "Ba3Au5", "space_group": "Cmcm", "share_of_atoms": 0.286, "formation_energy_eV_per_atom": -0.81, "structure_is_by_analogy": true}, {"formula": "BaPd2", "space_group": "Fd-3m", "share_of_atoms": 0.214, "formation_energy_eV_per_atom": -0.648, "structure_is_from": "the Materials Project"}], "energy_above_that_mixture_meV_per_atom": 12}, "structure": {"cell": {"a": 4.405, "b": 4.744, "c": 20.732}, "sites": [["Ba", "2a", 0, 0, 0], ["Ba", "2a", 0, 0, 0.3633], ["Ba", "2b", 0, 0.5, 0.1759], ["Pd", "2b", 0, 0.5, 0.6113], ["Au", "2a", 0, 0, 0.5373], ["Au", "2a", 0, 0, 0.8266], ["Au", "2b", 0, 0.5, 0.7418]], "relaxed_in": "r²SCAN", "before_relaxation": {"source": "a calculated one from the Alexandria database", "space_group": "Imm2", "cell": {"a": 4.451, "b": 4.827, "c": 20.752}, "sites": [["Ba", "2a", 0, 0, 0], ["Ba", "2a", 0, 0, 0.3653], ["Ba", "2b", 0, 0.5, 0.1769], ["Pd", "2b", 0, 0.5, 0.612], ["Au", "2a", 0, 0, 0.5389], ["Au", "2a", 0, 0, 0.8273], ["Au", "2b", 0, 0.5, 0.7438]]}}, "notes_on_the_results": {"notes": ["The relaxed crystal is itself among the listed phases, one from Alexandria.", "No lower state came from starting with parallel or opposed spins."]}, "run_times": {"relaxation_and_ground_state": ["The learned potential PET-MAD, first guess at the structure, which DFT may not use (7 atoms): 14 s on 4 vCPUs (AMD EPYC).", "r²SCAN single point, 11 runs (7 atoms): from 15 s (48 k-points, spin-polarised) to 34 s (432 k-points) on 4 vCPUs (AMD EPYC), summing to 4.0 min.", "r²SCAN single point, 2 runs (14 atoms, spin-polarised, light settings): 27 s (120 k-points) and 33 s (100 k-points) on 16 vCPUs (AMD EPYC).", "r²SCAN relaxation (7 atoms, 240 k-points, 5 steps): 13 s on 16 vCPUs (AMD EPYC).", "r²SCAN single point with band energies (7 atoms, 200 k-points, bands at 220 k-points): 17 s on 16 vCPUs (AMD EPYC).", "r²SCAN single point with density of states (7 atoms, 144 k-points, 1,152-point k-mesh for the density of states): 17 s on 16 vCPUs (AMD EPYC).", "r²SCAN+SOC single point with density of states (7 atoms, 144 k-points, 1,152-point k-mesh for the density of states): 57 s on 16 vCPUs (AMD EPYC).", "Together these used 61 vCPU-minutes."]}}